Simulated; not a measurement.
{"film": "amorphous InGaZnO₄ (cooled at 270 K/ps)", "defect": "an oxygen vacancy", "method": "Plane-wave PAW DFT in VASP 6.6.1, with the potentials In_d, Ga_d_GW, Zn, O and H, at 450 eV, in a periodic amorphous cell of about 72 metal atoms, made self-consistent at the one k-point (¼, ¼, ¼). Each run begins with a rough one in PBEsol, which in a charged cell gives a BRMIX warning, as it starts from neutral atoms. Every run is a single point at a structure that r²SCAN relaxed in our DFT code, in a cell that a learned potential had quenched. A defect's structure is a minimum from a search about one site. It needn't be the lowest there, nor its charge the stable one. The cell has one defect for about 100 O, and a uniform background cancels any charge. Its O are matched to the perfect film's by the least movement, which also names any vacant site, and a distance from the defect is from the nearest of that site and its H. r²SCAN and LAK are meta-GGAs, and HSE06 is a screened hybrid. A quadrupole coupling, as NMR sees it, is C_Q = eQV_zz/h, where V_zz is the largest principal value in size of the electric field gradient at the nucleus, with the atoms at rest and no spin. η is that tensor's asymmetry, from 0 to 1, and near 1 the sign of C_Q means little. Q is 2.85783 for ²H, −25.58 for ¹⁷O, 772 for ¹¹⁵In, 107 for ⁷¹Ga and 122 for ⁶⁷Zn, in mb (Pyykkö, Mol. Phys. 116, 1328, 2018), the last good to 8%. The cores are frozen, so their polarisation is left out. The atoms described are any H, any hydroxyl's O, the nearest metal to any H on metal and, where electrons are trapped, the nearby metal or pair of metals whose spheres gain most s electrons in r²SCAN. Beside an H, those must also match the metals that hold the electrons in our DFT code. If that leaves no O or no metal, the most changed one is added, which is that within 4 Å whose 1s level the defect moves most, up or down. In, Ga and Zn count as bonded to O within 2.65, 2.35 and 2.5 Å, and to H within 2.45, 2.2 and 2.25, and H to O within 1.3.", "film's_making": "The film is modelled by 8 cubic, periodic and stoichiometric cells of 168 atoms, with no surface and no hydrogen of their own. A learned potential cooled each from a melt, at 270 K/ps from 1,900 to 700 K, at no pressure. r²SCAN relaxed the cells to zero pressure, though a cube keeps a shear stress of about 1 GPa, and aged them: it put a vacancy (neutral, and +2) or a proton at each O, or a hydride beside each metal atom, relaxed, undid that and relaxed again, and kept any form that was over 0.04 eV lower with no O–O or metal–metal bond. A wider search can still find lower ones. A sputtered or ALD film isn't made so, and its structure may differ.", "known_errors": "Against PySCF's r²SCAN with all electrons in 11 small molecules, the gradients at In, Ga and Zn were on average 10 to 12% too small with the usual potentials, and 2 to 4% with semicore ones, which free the next s and p shells. With either they were about 4% too small at O, and 3% too large at H. In four cells of amorphous InGaZnO₄, semicore potentials raised In's by 10%, Ga's by 9% and Zn's by 4%. No value here is corrected for that. In five defects' cells with the usual potentials, a cutoff of 600 eV or four k-points moved an element's in r²SCAN by under 1% on average. No larger cell was tried, and no second code has repeated a film.", "lab_check": "Against seven measured couplings of Zn, Ga and O in crystalline oxides and hydroxides, r²SCAN's median miss was 20%, which misses our bar of 15%, LAK's 20% and HSE06's 18%. r²SCAN's were 20 to 26% too small at three Ga, 43% at the one Zn, and up to 17% too large at three O. With semicore potentials, which we tried afterwards, its median miss was 18%. We found none at In or H, or in a film.", "series": "Quadrupole couplings: oxygen vacancies in amorphous InGaZnO₄ (cooled at 270 K/ps)", "cell": {"name": "cell 4, site 121", "atoms_with_no_defect": "In24 Ga24 Zn24 O96", "side_Å": 12.87, "film's_density_g/cm³": 5.75}, "charge": "0", "metals_about_the_vacant_site_in_the_perfect_film": "InGaZn", "atoms_within_4_Å_of_the_defect_or_described_below,_by_their_numbers_in_this_cell,_xyz_in_Å": "the vacant site: 0.00 0.00 0.00; Zn 62: -0.37 1.07 0.70; Ga 39: -1.79 -0.78 -0.02; In 2: -0.42 0.27 -2.31; O 150: 0.91 1.71 1.88; O 119: -1.95 -1.30 -1.80; O 99: -1.65 -2.30 1.05; O 164: -1.95 2.26 0.69; O 92: 0.58 -1.57 -2.61; O 124: 1.05 1.72 -2.42; Ga 42: -1.05 -1.58 2.63; O 76: 1.35 -2.86 0.74; O 109: 0.72 -1.20 2.98; O 108: -1.91 -0.03 2.87; Ga 32: 2.67 -2.20 -0.33; O 148: -3.51 -0.10 0.32; O 123: 3.04 -0.91 -1.59; O 115: -2.22 1.48 -2.37; Zn 68: -0.32 -3.66 0.54; Zn 50: 2.89 1.62 -1.75; In 21: 1.41 0.77 3.63", "about_this_form": ["The perfect film here is a lower form of the cell, to which the search for this defect led."], "nuclei": [{"nucleus": "¹⁷O of atom 99", "is": "the most changed O within 4 Å", "neighbours_(and_how_many_O_each_metal_has)": "Ga at 1.83 Å (4 O), Ga at 1.86 Å (3 O), Zn at 1.97 Å (4 O)", "from_the_defect_Å": 3.02, "in_the_perfect_film": "Ga at 1.79 Å (4 O), Ga at 1.88 Å (5 O), Zn at 2.01 Å (5 O)", "moved_from_there_Å": 0.23, "in_the_perfect_film_in_r²SCAN": {"C_Q_MHz": 4.18, "η": 0.86}, "C_Q_MHz": {"r²SCAN": 3.59, "LAK": 3.34, "HSE06": 3.77}, "η": {"r²SCAN": 0.45, "LAK": 0.48, "HSE06": 0.44}}, {"nucleus": "⁷¹Ga of atom 39", "is": "a metal with a share of the trapped electrons", "neighbours": "O at 1.86, 1.86 and 1.88 Å; nearest metal Zn at 2.45 Å", "from_the_defect_Å": 1.96, "in_the_perfect_film": "O at 1.79, 1.84, 1.84 and 1.89 Å; nearest metal Ga at 2.92 Å", "moved_from_there_Å": 1.06, "s_electrons_gained_in_r²SCAN": 0.07, "in_the_perfect_film_in_r²SCAN": {"C_Q_MHz": -20.2, "η": 0.78}, "C_Q_MHz": {"r²SCAN": 7.4, "LAK": -8.7, "HSE06": -8.1}, "η": {"r²SCAN": 0.97, "LAK": 0.84, "HSE06": 0.94}}, {"nucleus": "⁶⁷Zn of atom 62", "is": "a metal with a share of the trapped electrons", "neighbours": "O at 1.84 and 1.98 Å; nearest metal Ga at 2.45 Å", "from_the_defect_Å": 1.33, "in_the_perfect_film": "O at 1.84, 1.90, 1.93 and 2.22 Å; nearest metal Ga at 2.69 Å", "moved_from_there_Å": 0.67, "s_electrons_gained_in_r²SCAN": 0.07, "in_the_perfect_film_in_r²SCAN": {"C_Q_MHz": 38.6, "η": 0.56}, "C_Q_MHz": {"r²SCAN": 46.6, "LAK": 47.5, "HSE06": 47.8}, "η": {"r²SCAN": 0.62, "LAK": 0.61, "HSE06": 0.66}}], "other_atoms_within_4_Å": {"columns": "the atom (and its neighbours), its distance from the defect in Å, C_Q in MHz in the perfect film in r²SCAN, the same here in r²SCAN, LAK and HSE06, and η here in r²SCAN", "rows": ["In 2 (5 O, was 6 O) 2.36 -113 214 209 223 0.24", "O 150 (InZn2) 2.70 -3.09 4.34 3.90 4.57 0.60", "O 119 (In3Ga) 2.95 -1.59 -2.14 -2.03 -2.16 0.79", "O 164 (In3Zn) 3.06 2.17 2.00 1.80 2.08 0.73", "O 92 (In2Ga) 3.10 4.60 4.54 4.17 4.81 0.30", "O 124 (InGaZn, was In2GaZn) 3.15 3.34 5.66 5.29 5.87 0.13", "Ga 42 (4 O, was 5 O) 3.24 -16.1 16.5 16.7 17.2 0.50", "O 76 (GaZn2, was Ga2Zn2) 3.25 -3.65 4.99 4.73 5.07 0.72", "O 109 (In2Ga, was In2GaZn) 3.29 -2.14 -3.41 -3.32 -3.45 0.58", "O 108 (InGaZn, was InGaZn2) 3.45 -3.93 -3.93 -3.67 -4.15 0.89", "Ga 32 (4 O) 3.48 -19.7 -22.2 -22.3 -23.4 0.62", "O 148 (In3Ga) 3.53 2.76 2.93 2.75 3.02 0.65", "O 123 (Ga2Zn, was Ga2Zn2) 3.55 -2.52 -3.20 -3.08 -3.30 0.95", "O 115 (In2Ga, was In3Ga) 3.57 3.74 4.71 4.41 4.93 0.19", "Zn 68 (4 O, was 5 O) 3.71 9.3 -19.1 -19.3 -19.9 0.58", "Zn 50 (3 O, was 4 O) 3.75 30.7 42.8 43.6 43.4 0.39", "In 21 (5 O) 3.97 331 299 294 319 0.59"]}, "run_times": ["r²SCAN ground state, with core levels and field gradients, in VASP, 2 runs (167 to 168 atoms): 676 to 883 s each on 16 vCPUs (AMD EPYC).", "LAK ground state, with core levels and field gradients, in VASP (167 atoms): 1,099 s on 16 vCPUs (AMD EPYC).", "HSE06 ground state, with core levels and field gradients, in VASP (167 atoms): 3,417 s on 16 vCPUs (AMD EPYC)."]}